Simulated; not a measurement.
{"formula": "Ba15SrCa4", "space_group": "P4/mmm", "property": "surface energy and work function", "of": {"face": "(1 1 5)", "termination": "Ba15SrCa4, with Ba15SrCa4 at 3.51 Å beneath it as cut"}, "method": {"name": "r²SCAN on a slab", "program": "dft", "known_error": "In our r²SCAN tests on four faces of Fe and Ni, work functions were 0.25 to 1.0 eV too low, and Fe's mean surface energy matched measurement; other magnets' are untested."}, "notes": ["The slab was started in the crystal's magnetic order, and no other was tried at the face.", "The surface stress is rough: in our test on one face of a metal, it went from 0.8 to 1.9 N/m with the mesh and the thickness.", "The slab is bare and stoichiometric. A learned potential (PET-OMat) chose its cut and starting positions, from which r²SCAN relaxed it. A reconstruction may have been missed, and no other thickness was tried."], "caution": "Some of these results are doubtful; see the notes after them.", "values": {"surface_energy_J_per_m2": 0.31, "work_function_eV": 2.5, "tensile_surface_stress_averaged_over_directions_N_per_m": -0.1, "outer_atoms_move_out_from_slab_middle_A": {"Ba": {"least": -0.55, "greatest": 0.41}, "Ca": {"least": -0.63, "greatest": 0.07}, "Sr": 0.2}}, "structure": {"cell": {"a": 6.942, "c": 25.153}, "sites": [["Ba", "1a", 0, 0, 0], ["Ba", "2e", 0, 0.5, 0.5], ["Ba", "2g", 0, 0, 0.2057], ["Ba", "2g", 0, 0, 0.4037], ["Ba", "4i", 0, 0.5, 0.1051], ["Ba", "4i", 0, 0.5, 0.3052], ["Sr", "1c", 0.5, 0.5, 0], ["Ca", "2h", 0.5, 0.5, 0.2056], ["Ca", "2h", 0.5, 0.5, 0.4033]], "relaxed_in": "r²SCAN", "starting_structure": "a calculated one from the Alexandria database", "slab": {"atoms": 60, "thickness_A": 10.5, "surface_cell": {"a": 9.82, "b": 35.49, "gamma": 82.0}}}, "ground_state": {"method": "r²SCAN", "program": "dft", "energy_above_hull_meV_per_atom": 21, "magnetic_order": "ferrimagnetic", "kind_of_order_is_decided_in_this_method": false}, "notes_on_the_results": {"notes": ["Those differ slightly, which adds to the error of any difference between the runs, and can by itself fail a check.", "The atoms of so soft a crystal can stay where the learned potential left them, with forces under the limit, so the outer atoms' moves are unsure.", "The final run, on a finer mesh than the relaxation's, leaves forces of up to 0.09 eV/Å, so the moves are rough.", "The cut breaks 11.9 Ba–Ba (4.23 to 5.03 Å), 4.6 Ba–Ca (4.24 to 4.29 Å) and 1.7 Ba–Sr (4.36 to 4.91 Å) bonds per nm², for the two new faces together.", "The remaining notes are on the crystal's structure and ground state.", "The magnetic order is undecided, since the lowest states are too close to rank with confidence. DFT often gives a metal weak moments that the real one lacks, so this one's may not be real."]}, "run_times": {"this_property": ["The learned potential PET-OMat, first guess at the structure, which DFT may not use (20 atoms): 12 s on 4 vCPUs (AMD EPYC).", "The learned potential PET-OMat, screening and relaxations of candidate slabs, 4 runs: from 36 s (at most 96 atoms, 1 face) to 3.4 min (at most 96 atoms, 14 faces) on 16 vCPUs (AMD EPYC), summing to 6.4 min.", "r²SCAN relaxation in a fixed cell (60 atoms, 8 k-points, spin-polarised, cell with vacuum, 10 steps): 54 min on 32 vCPUs (Intel Xeon).", "r²SCAN relaxation in a fixed cell, 4 runs (spin-polarised, cell with vacuum): from 7.1 min (20 atoms, 36 k-points, 6 steps) to 19 min (40 atoms, 12 k-points, 4 steps) on 16 vCPUs (Intel Xeon), summing to 54 min.", "r²SCAN single point, 8 runs (spin-polarised): from 5.6 min (40 atoms, 108 k-points) to 29 min (60 atoms, 12 k-points, cell with vacuum) on 16 vCPUs (Intel Xeon), summing to 1.7 h.", "r²SCAN single point, with its SCF unconverged (20 atoms, 228 k-points, spin-polarised): 1.7 h on 16 vCPUs (Intel Xeon).", "r²SCAN single point, out of memory (20 atoms, 228 k-points, spin-polarised): 1 s on 32 vCPUs (AMD EPYC).", "r²SCAN single point (20 atoms, 228 k-points, spin-polarised): 2.8 h on 16 vCPUs (Intel Xeon).", "r²SCAN single point (20 atoms, 228 k-points, spin-polarised): 46 min on 32 vCPUs (Intel Xeon).", "Together these used 168 vCPU-hours.", "These runs were for 5 cuts of its faces together."]}}